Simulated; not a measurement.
{"formula": "PSe3Cl", "space_group": "P2_1", "property": "orbital make-up of the electronic states", "method": {"name": "r²SCAN+rVV10, with Löwdin's projections of the states", "program": "our DFT code", "known_error": "In our tests on 61 crystals, our DFT code and VASP agreed within 0.05 eV on a centre and 1 point on a share nine times in ten, but another choice of orbitals often changes a share by 10 to 60% of itself, and typically moves a centre by 0.1 eV, or by 0.3 for an early metal's d and 0.7 for a metal's p."}, "notes": ["Our DFT code projects the states on free atoms' orbitals, made orthogonal by Löwdin's method, and our own script averages over energy, so counts and shares are approximate.", "A shell's centre is the mean energy of the middle 80% of its filled states, over all its element's atoms, and its marks are the means around their 10% and 90% points. Its count includes its share of the bonds, so a formally empty shell has one too.", "Energies are from the valence-band top, and states are counted down to −17 eV. A shell may have gaps between its marks, so its centre is a mean and needn't be a level. Weight in a distant band can pull a mark far out, and the centre too.", "The shares of the highest filled and the lowest empty state are means over any states that are degenerate with them. Those within 0.3 eV can differ, since a flatter band nearby can outweigh that state.", "The rest of the states lies in shells that aren't named, such as most elements' outer s, or in no orbital, as between the atoms.", "These states are calculated without spin–orbit coupling, which would split Se 4p.", "The remaining notes are on the crystal's structure and ground state.", "The gap in r²SCAN+rVV10 is typically 20 to 30% too narrow, by our tests."], "values": {"filled_shells": {"P 3p": {"electrons_per_atom": 2.8, "centre_eV": null, "lower_mark_eV": null, "upper_mark_eV": -2.4}, "Se 4p": {"electrons_per_atom": 4.2, "centre_eV": -2.33, "lower_mark_eV": -6.4, "upper_mark_eV": -0.3}, "Cl 3p": {"electrons_per_atom": 5.2, "centre_eV": -3.86, "lower_mark_eV": -6.8, "upper_mark_eV": -2.1}}, "shares_within_0.3_eV_of_the_valence_band_top_percent": {"Se 4p": 93, "Cl 3p": 2, "P 3p": 1, "the rest": 3}, "shares_within_0.3_eV_of_the_conduction_band_bottom_percent": {"Se 4p": 71, "P 3p": 8, "Cl 3p": 6, "the rest": 15}, "shares_of_the_highest_filled_state_percent": {"Se 4p": 94, "Cl 3p": 2, "P 3p": 1, "the rest": 3}, "shares_of_the_lowest_empty_state_percent": {"Se 4p": 79, "P 3p": 6, "Cl 3p": 2, "the rest": 13}}, "structure": {"cell": {"a": 6.958, "b": 6.286, "c": 6.805, "beta": 99.37}, "sites": [["P", "2a", 0.2333, 0, 0.1871], ["Se", "2a", 0.1578, 0.8652, 0.8787], ["Se", "2a", 0.1843, 0.3533, 0.1996], ["Se", "2a", 0.4744, 0.4362, 0.7196], ["Cl", "2a", 0.0361, 0.8725, 0.3495]], "relaxed_in": "r²SCAN+rVV10", "starting_structure": "a calculated one from the Alexandria database"}, "ground_state": {"method": "r²SCAN+rVV10", "program": "our DFT code", "energy_above_hull_meV_per_atom": 29, "magnetic_order": "none"}, "notes_on_the_results": {"notes": ["Part of P 3p lies far down, among the s bands, which pull its lower mark down to −13.6 eV, and can pull its centre too, which comes out at −6.63 eV, so neither is given as a value."]}, "run_times": {"this_property": ["Our DFT code, r²SCAN+rVV10 single point with density of states (10 atoms, 4×4×4 k-mesh, 648-point k-mesh for the density of states): 69 s on 16 vCPUs (Intel Xeon)."]}}